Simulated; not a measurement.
{"formula": "K2Na2Sb2F10·3H2O", "space_group": "Cmcm", "property": "Mössbauer parameters", "of": {"nucleus": "121Sb"}, "method": {"name": "r²SCAN", "program": "dft", "known_error": "In our tests its isomer shifts missed 16 measured ones by 0.5 mm/s on average, and its quadrupole couplings missed 83 measured ones of various elements, three of them Sb's, by 10% in the median."}, "notes": ["The parameters are for atoms at rest. Velocities are for the γ ray of 37.13 keV. The coupling is eQVzz, for the ground level's tabulated quadrupole moment Q of −543 mb (Stone, IAEA, INDC(NDS)-0833, 2021).", "The isomer shift is against InSb, from the density at the nucleus by a straight line that is fitted to the measured shifts of 16 sites. In our tests that line put InSb itself at +0.47 mm/s, and not at zero. How well it ranks similar crystals hasn't been tested.", "Spin–orbit coupling is left out, which can move the gradients at and beside Sb. In our tests it moved some heavy elements' by next to nothing, and Bi's in Bi₂Se₃ by over half.", "The remaining notes are on the crystal's structure and ground state.", "The gap in r²SCAN is typically 20 to 30% too narrow, by our tests."], "structure": {"cell": {"a": 8.488, "b": 8.591, "c": 17.304}, "sites": [["K", "8e", 0.2379, 0, 0], ["Na", "8f", 0, 0.2598, 0.1164], ["Sb", "8f", 0, 0.259, 0.6319], ["O", "4c", 0, 0.3223, 0.25], ["O", "8g", 0.2376, 0.0152, 0.25], ["H", "8g", 0.0923, 0.3906, 0.25], ["H", "16h", 0.169, 0.0268, 0.2056], ["F", "8f", 0, 0.0055, 0.6282], ["F", "8f", 0, 0.2149, 0.5185], ["F", "8f", 0, 0.4826, 0.5893], ["F", "16h", 0.2384, 0.2527, 0.6033]], "relaxed_in": "r²SCAN", "starting_structure": "a calculated one from the Materials Cloud three-dimensional crystals database, as copied in the data set Massive Atomic Diversity"}, "values": {"sites": {"Sb": {"isomer_shift_mm_per_s": -5.78, "quadrupole_coupling_mm_per_s": 12.15, "Vzz_1e21_V_per_m2": -27.7, "asymmetry": 0.16, "Vzz_axis": "along c (towards a neighbouring F)"}}}, "ground_state": {"method": "r²SCAN", "program": "dft", "energy_above_hull_meV_per_atom": 0, "magnetic_order": "none"}, "notes_on_the_results": {"notes": ["By Löwdin's projections, Sb's valence shell holds 1.73 s and 1.57 p electrons, of which the p orbital along the axis of Vzz holds 0.70 electrons, and the two across it 0.44 each on average. These counts move charge from anions to cations, so they compare only between sites with like neighbours, and to about 0.03 electron. In our tests such counts followed large changes of a gradient, but not always those of about 10%. In a few test crystals an s electron was worth about −19 mm/s of shift, and a p electron +1."]}, "run_times": {"this_property": ["r²SCAN single point with electric field gradients (50 atoms, 72 k-points): 16 s on 16 vCPUs (AMD EPYC).", "r²SCAN single point (50 atoms, 72 k-points): 34 s on 16 vCPUs (AMD EPYC).", "Together these used 13 vCPU-minutes."]}}